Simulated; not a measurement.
{"formula": "CaYPt2Ga2", "space_group": "P-3m1", "property": "relaxed structure and formation energy", "method": {"name": "r²SCAN", "program": "our DFT code", "known_error": "On alloys and other crystals with few anions or none in our tests, it missed measured formation enthalpies by 0.05 eV per atom and volumes by 1.5% on average. Its competing phases and elements may have used any of our builds. Put on one zero, their energies agreed within 0.13 meV per atom in nine of ten, but about one magnetic run in fifty ended in another state."}, "notes": ["A learned potential took the relaxation's first steps, and DFT finished it. No distortion of lower symmetry was looked for, except any that an order of spins or orbitals brings, so the crystal may be unstable against one.", "The values with spin–orbit coupling rest on a further run, with no atom moved. All the others leave it out. In our tests on six compounds, our DFT code and VASP differed by 0.01 eV per atom on average in the coupling's effect on the formation energy.", "The hull is built from a list of measured and predicted phases of these elements, in the same method. Most of those were relaxed by a learned potential and then loosely by DFT, which in a few left the potential's cell as it was.", "In our tests the cohesive energies of 22 transition metals missed by 0.4 eV per atom on average, and a compound carries its elements' errors in proportion.", "The states at the Fermi level are averaged over about 0.1 eV.", "The formation energy is relative to fcc Ca, hcp Y (ferromagnetic in r²SCAN, unlike the real metal; the moments lower that metal by about 40 meV per Y atom), fcc Pt and α-Ga.", "Our list of phases has no other structure of this formula, so none was compared."], "values": {"formation_energy_eV_per_atom": -1.053, "energy_above_hull_meV_per_atom": 43, "cohesive_energy_eV_per_atom": 4.93, "band_gap_eV": 0.0, "states_at_fermi_level_per_eV_per_atom": 0.55, "unenhanced_sommerfeld_coefficient_mJ_per_K2_per_mol_of_atoms": 1.3, "density_g_per_cm3": 8.84, "volume_Å3_per_atom": 20.62, "magnetic_order": "none", "formation_energy_with_spin_orbit_eV_per_atom": -1.037, "band_gap_with_spin_orbit_eV": 0.0, "states_at_fermi_level_with_spin_orbit_per_eV_per_atom": 0.5, "dimensions_of_bonding": 3, "is_polar": false, "nearest_neighbours_Å": {"Pt–Ga": 2.53, "Y–Pt": 3.03, "Ca–Ga": 3.19}, "neighbours": {"Ca": "6 Ga at 3.19 Å and 6 Pt at 3.25 Å", "Y": "6 Pt at 3.03 Å and 6 Ga at 3.09 Å", "Pt": "3 Ga at 2.53 Å, 3 Y at 3.03 Å and 3 Ca at 3.25 Å", "Ga": "3 Pt at 2.53 Å, 3 Y at 3.09 Å and 3 Ca at 3.19 Å"}, "shortest_distances_of_other_pairs_Å": {"Ca–Y": 3.72}, "lowest_mixture_of_other_formulas": [{"formula": "CaPtGa", "space_group": "Pnma", "share_of_atoms": 0.5, "formation_energy_eV_per_atom": -0.989, "structure_is_from": "the Materials Project"}, {"formula": "YPtGa", "space_group": "Pnma", "share_of_atoms": 0.5, "formation_energy_eV_per_atom": -1.203, "structure_is_from": "the Materials Project"}], "energy_above_that_mixture_meV_per_atom": 43}, "structure": {"cell": {"a": 4.379, "c": 7.448}, "sites": [["Ca", "1a", 0, 0, 0], ["Y", "1b", 0, 0, 0.5], ["Pt", "2d", "1/3", "2/3", 0.2749], ["Ga", "2d", "1/3", "2/3", 0.7378]], "relaxed_in": "r²SCAN", "before_relaxation": {"source": "a calculated one from the Alexandria database", "space_group": "P-3m1", "cell": {"a": 4.428, "c": 7.407}, "sites": [["Ca", "1a", 0, 0, 0], ["Y", "1b", 0, 0, 0.5], ["Pt", "2d", "1/3", "2/3", 0.2743], ["Ga", "2d", "1/3", "2/3", 0.7374]]}}, "notes_on_the_results": {"notes": ["No lower state came from starting with parallel spins."]}, "run_times": {"relaxation_and_ground_state": ["The learned potential PET-MAD, first guess at the structure, which DFT may not use (6 atoms): 16 s on 4 vCPUs (AMD EPYC).", "Our DFT code, r²SCAN single point, 5 runs (6 atoms): from 6 s (320 k-points, light settings) to 12 s (847 k-points) on 4 vCPUs (AMD EPYC), summing to 52 s.", "Our DFT code, r²SCAN relaxation (6 atoms, 375 k-points, 6 steps): 19 s on 4 vCPUs (AMD EPYC).", "Our DFT code, r²SCAN relaxation (6 atoms, 847 k-points, 5 steps): 10 s on 16 vCPUs (AMD EPYC).", "Our DFT code, r²SCAN single point with band energies (6 atoms, 450 k-points, bands at 237 k-points): 27 s on 4 vCPUs (AMD EPYC).", "Our DFT code, r²SCAN single point with density of states (6 atoms, 196 k-points, 1,568-point k-mesh for the density of states): 13 s on 4 vCPUs (AMD EPYC).", "Our DFT code, r²SCAN+SOC single point with density of states (6 atoms, 196 k-points, 1,568-point k-mesh for the density of states): 14 s on 16 vCPUs (AMD EPYC).", "Together these used 15 vCPU-minutes."]}}